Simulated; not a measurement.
{"formula": "YAuGa", "space_group": "Imm2", "property": "relaxed structure and formation energy", "method": {"name": "r²SCAN", "program": "our DFT code", "known_error": "On alloys and other crystals with few anions or none in our tests, it missed measured formation enthalpies by 0.05 eV per atom and volumes by 1.5% on average. Its competing phases and elements may have used any of our builds. Put on one zero, their energies agreed within 0.13 meV per atom in nine of ten, but about one magnetic run in fifty ended in another state."}, "notes": ["A learned potential took the relaxation's first steps, and DFT finished it. No distortion of lower symmetry was looked for, except any that an order of spins or orbitals brings, so the crystal may be unstable against one.", "The values with spin–orbit coupling rest on a further run, with no atom moved. All the others leave it out. In our tests on six compounds, our DFT code and VASP differed by 0.01 eV per atom on average in the coupling's effect on the formation energy.", "The hull is built from a list of measured and predicted phases of these elements, in the same method. Most of those were relaxed by a learned potential and then loosely by DFT, which in a few left the potential's cell as it was.", "In our tests the cohesive energies of 22 transition metals missed by 0.4 eV per atom on average, and a compound carries its elements' errors in proportion.", "The states at the Fermi level are averaged over about 0.1 eV.", "A label such as Y1 counts that element's sites, in the structure's order.", "The formation energy is relative to hcp Y (ferromagnetic in r²SCAN, unlike the real metal; the moments lower that metal by about 40 meV per Y atom), fcc Au and α-Ga."], "structure": {"cell": {"a": 4.492, "b": 7.075, "c": 7.771}, "sites": [["Y", "2a", 0, 0, 0], ["Y", "2b", 0, 0.5, 0.0524], ["Au", "4d", 0, 0.2265, 0.3613], ["Ga", "4d", 0, 0.3011, 0.6931]], "relaxed_in": "r²SCAN", "before_relaxation": {"source": "a guess, made by putting other elements into another crystal's structure, and relaxing or resizing it with learned potentials", "space_group": "Imm2", "cell": {"a": 4.488, "b": 7.185, "c": 7.73}, "sites": [["Y", "2a", 0, 0, 0], ["Y", "2b", 0, 0.5, 0.0497], ["Au", "4d", 0, 0.2275, 0.3599], ["Ga", "4d", 0, 0.298, 0.6917]]}}, "values": {"formation_energy_eV_per_atom": -0.921, "energy_above_hull_meV_per_atom": 0, "cohesive_energy_eV_per_atom": 4.38, "band_gap_eV": 0.0, "states_at_fermi_level_per_eV_per_atom": 0.3, "unenhanced_sommerfeld_coefficient_mJ_per_K2_per_mol_of_atoms": 0.71, "density_g_per_cm3": 9.56, "volume_Å3_per_atom": 20.58, "magnetic_order": "none", "formation_energy_with_spin_orbit_eV_per_atom": -0.947, "band_gap_with_spin_orbit_eV": 0.0, "states_at_fermi_level_with_spin_orbit_per_eV_per_atom": 0.3, "dimensions_of_bonding": 3, "is_polar": true, "nearest_neighbours_Å": {"Au–Ga": 2.61, "Y–Ga": 3.05, "Y–Au": 3.08}, "neighbours": {"Y1": "6 Ga (4 at 3.05 and 2 at 3.20 Å), 6 Au (4 at 3.15 and 2 at 3.23 Å) and 2 Y at 3.56 Å", "Y2": "6 Au (2 at 3.08 and 4 at 3.13 Å), 6 Ga (2 at 3.13 and 4 at 3.28 Å) and 2 Y at 3.56 Å", "Au": "3 Ga (2 at 2.61 and 1 at 2.63 Å), 6 Y at 3.08 to 3.23 Å and 1 Au at 3.20 Å", "Ga": "3 Au (2 at 2.61 and 1 at 2.63 Å), 1 Ga at 2.81 Å and 6 Y at 3.05 to 3.28 Å"}, "lowest_mixture_of_other_formulas": [{"formula": "Y3Au2Ga4", "space_group": "C2/m", "share_of_atoms": 0.5, "formation_energy_eV_per_atom": -0.848, "structure_is_from": "Alexandria"}, {"formula": "Y3Au4Ga2", "space_group": "C2/m", "share_of_atoms": 0.5, "formation_energy_eV_per_atom": -0.89, "structure_is_from": "Alexandria"}], "energy_above_that_mixture_meV_per_atom": -52}, "notes_on_the_results": {"notes": ["Another structure of this formula, one built by analogy with a form of YAuAl, in space group Pnma, lies 12 meV per atom above the crystal.", "The relaxed crystal is itself among the listed phases, one built by analogy with a form of CeAgGa.", "No lower state came from starting with parallel spins."]}, "run_times": {"relaxation_and_ground_state": ["The learned potential PET-MAD, first guess at the structure, which DFT may not use (6 atoms): 10 s on 4 vCPUs (AMD EPYC).", "Our DFT code, r²SCAN single point, 5 runs (6 atoms): from 11 s (75 k-points, spin-polarised) to 21 s (768 k-points) on 4 vCPUs (AMD EPYC), summing to 76 s.", "Our DFT code, r²SCAN relaxation (6 atoms, 320 k-points, 5 steps): 21 s on 4 vCPUs (AMD EPYC).", "Our DFT code, r²SCAN single point with band energies (6 atoms, 360 k-points, bands at 317 k-points): 14 s on 16 vCPUs (AMD EPYC).", "Our DFT code, r²SCAN single point with density of states (6 atoms, 192 k-points, 1,536-point k-mesh for the density of states): 24 s on 4 vCPUs (AMD EPYC).", "Our DFT code, r²SCAN+SOC single point with density of states (6 atoms, 192 k-points, 1,536-point k-mesh for the density of states): 26 s on 16 vCPUs (AMD EPYC).", "Together these used 19 vCPU-minutes."]}}